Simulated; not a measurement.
{"formula": "ZnSnGe2O6", "space_group": "C2/c", "property": "effective masses", "method": {"name": "r²SCAN without spin–orbit coupling or phonons, as the bare bands' conductivity masses, averaged over each edge's carriers at 300 K", "program": "The DFT code and BoltzTraP2 26.3.1", "known_error": "We have no test on bands as narrow as its holes', whose masses depend strongly on the functional, and whose real carriers often hop as small polarons, while in our tests the electrons' masses of 12 semiconductors were 8% off HSE06's."}, "notes": ["A carrier's mass is the harmonic mean over directions.", "The distance to the next band is the least at one k-point, among the states within 0.1 eV of the edge.", "Coordinates of k are in the reciprocal axes of the conventional cell.", "The remaining notes are on the crystal's structure and ground state.", "The gap in r²SCAN is typically 20 to 30% too narrow, by our tests."], "caution": "The crystal's structure or ground state is in some doubt; see the notes after the results.", "structure": {"cell": {"a": 10.975, "b": 10.088, "c": 5.618, "beta": 109.67}, "sites": [["Zn", "4e", 0, 0.2184, 0.25], ["Sn", "4e", 0, 0.6465, 0.25], ["Ge", "8f", 0.2248, 0.0963, 0.7035], ["O", "8f", 0.0856, 0.1956, 0.61], ["O", "8f", 0.1366, 0.3129, 0.1521], ["O", "8f", 0.211, 0.0338, 0.4006]], "relaxed_in": "r²SCAN", "starting_structure": "a calculated one from the Alexandria database"}, "values": {"electron_mass_mₑ": 1.1, "electron_masses_by_direction_mₑ": {"at 3° from c": 0.54, "along b": 1.7, "at 3° from the normal to the bc plane": 2.9}, "electron_density_of_states_mass_mₑ": 2.0, "effective_density_of_conduction_states_at_300_K_per_cm3": 7.2e+19, "conduction_bottom_at": "near k = (0.63, 0, −0.02)", "distance_to_the_next_conduction_band_eV": 0.77, "hole_mass_mₑ": 3.1, "hole_masses_by_direction_mₑ": {"at 21° from c": 2.0, "along b": 2.6, "at 11° from [101]": 9.4}, "hole_density_of_states_mass_mₑ": 3.2, "effective_density_of_valence_states_at_300_K_per_cm3": 1.4e+20, "valence_top_at": "Γ", "distance_to_the_next_valence_band_eV": 0.38}, "ground_state": {"method": "r²SCAN", "program": "dft", "energy_above_hull_meV_per_atom": 106, "magnetic_order": "none"}, "notes_on_the_results": {"notes": ["The remaining notes are on the crystal's structure and ground state.", "Learned potentials relaxed some other structures of this formula and put them higher, and DFT didn't calculate them, so one may still be lower."]}, "run_times": {"this_property": ["r²SCAN single point with band energies, 5 runs (20 atoms, 36 k-points): from 12 s (bands at 60 k-points) to 24 s (bands at 320 k-points) on 16 vCPUs (AMD EPYC), summing to 94 s.", "r²SCAN single point with band energies (20 atoms, 36 k-points, bands at 1 k-point): 12 s on 4 vCPUs (AMD EPYC).", "BoltzTraP2, band interpolation and Boltzmann transport (20 atoms, 3 bands, 538 irreducible k-points): 5 s on 4 vCPUs (AMD EPYC).", "Together these used 26 vCPU-minutes."]}}